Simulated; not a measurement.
{"formula": "Ca4BiAsO", "space_group": "I4mm", "property": "phonon spectrum", "method": {"name": "harmonic phonons by finite displacements in r²SCAN", "program": "The DFT code for the forces and phonopy 4.13 for the interpolation, with our own scripts for the force constants and sums", "known_error": "In our tests of r²SCAN on insulators without moments, the highest optical frequency at Γ, without any longitudinal shift, was typically 1.3% from the measured one (91 crystals) and the entropy at 298 K 1.2% (62), with nine in ten within about 6 and 4%, but one soft polar mode was 30% too low."}, "notes": ["The force constants are from frozen waves at 4 distinct wavevectors, on a superlattice that is at least 9 Å across.", "The LO–TO splitting is from Born charges and ε∞ found by perturbation theory with r²SCAN.", "The optical frequencies at Γ are without the shift of the longitudinal modes.", "On a superlattice under 10 Å across the displacements may be off by 5% or more, since it has few of the long waves on which they rest.", "The sums over the modes are given whether or not the crystal survives to each temperature, and leave out anharmonicity and thermal expansion.", "An instability between the calculated wavevectors could be missed, as could a weak one to a uniform strain.", "The Debye temperature is that of a Debye spectrum with the same mean frequency, and can lie far from the usual one, which rests on the sound waves.", "The dispersion's lines are in the reciprocal axes of the conventional cell, and run from Γ up to the wave that doubles the primitive cell. A point with * is interpolated, which is least sure for the lowest branches, and can make a real mode imaginary. At ζ = 0 the longitudinal modes have their shift for that direction. On a superlattice under 10 Å across, a low mode with * can be off by half or more, as one was in our test of HfVGe.", "Wavevectors q are in the reciprocal axes of the conventional cell.", "The vibrations are calculated without spin–orbit coupling, which can shift them with such heavy atoms.", "The remaining notes are on the crystal's structure and ground state.", "Without spin–orbit coupling, the gap in r²SCAN of a compound of Pb, Bi or Po can be far wider than the real one, as it is in PbTe and Bi₂Te₃.", "With spin–orbit coupling a gap in r²SCAN is usually too narrow, so it needn't be nearer the real one than the gap without."], "values": {"has_imaginary_modes": false, "highest_frequency_cm-1": 437, "optical_frequencies_at_gamma_cm-1": [76, 76, 108, 108, 115, 140, 140, 143, 147, 148, 148, 177, 251, 251, 255, 337, 362, 362], "highest_longitudinal_frequency_at_gamma_cm-1": 405, "frequencies_at_zone_boundary_cm-1": {"q = (0, 0, 1)": [42, 42, 67, 67, 81, 91, 110, 110, 139, 139, 143, 147, 147, 156, 202, 251, 251, 259, 362, 362, 379], "q = (1/2, 1/2, 0)": [64, 69, 76, 80, 89, 98, 109, 123, 125, 138, 152, 169, 179, 185, 185, 198, 270, 301, 354, 415, 416], "q = (1/2, 0, 1/2)": [66, 68, 77, 94, 100, 101, 113, 116, 132, 144, 158, 174, 190, 201, 212, 222, 224, 284, 314, 366, 437]}, "dispersion_cm-1": {"(ζ, 0, 0)": {"ζ = 0": [0, 0, 0, 76, 76, 108, 115, 129, 140, 140, 143, 147, 148, 172, 177, 251, 255, 261, 337, 362, 405], "ζ = 1/4*": [49, 49, 66, 84, 95, 108, 109, 116, 133, 139, 159, 160, 170, 177, 194, 238, 246, 278, 320, 364, 422], "ζ = 1/2*": [66, 70, 76, 93, 99, 102, 112, 117, 131, 144, 156, 176, 190, 201, 212, 216, 231, 284, 314, 366, 437], "ζ = 3/4*": [56, 56, 70, 83, 89, 98, 108, 114, 136, 140, 150, 160, 170, 194, 195, 238, 243, 273, 334, 364, 411], "ζ = 1": [42, 42, 67, 67, 81, 91, 110, 110, 139, 139, 143, 147, 147, 156, 202, 251, 251, 259, 362, 362, 379]}, "(ζ, ζ, 0)": {"ζ = 0": [0, 0, 0, 76, 76, 108, 115, 129, 140, 140, 143, 147, 148, 172, 177, 251, 255, 261, 337, 362, 405], "ζ = 1/8*": [32, 36, 56, 83, 86, 103, 113, 125, 136, 140, 144, 159, 162, 174, 185, 243, 250, 274, 327, 368, 411], "ζ = 1/4*": [53, 60, 74, 94, 95, 99, 111, 123, 133, 144, 147, 164, 173, 176, 221, 223, 241, 295, 315, 385, 419], "ζ = 3/8*": [62, 70, 75, 87, 88, 110, 111, 121, 123, 141, 151, 168, 173, 183, 196, 216, 259, 300, 338, 406, 419], "ζ = 1/2": [64, 69, 76, 80, 89, 98, 109, 123, 125, 138, 152, 169, 179, 185, 185, 198, 270, 301, 354, 415, 416]}, "(0, 0, ζ)": {"ζ = 0": [0, 0, 0, 76, 76, 108, 108, 120, 140, 140, 143, 147, 148, 148, 211, 251, 251, 259, 362, 362, 378], "ζ = 1/4*": [14, 14, 24, 75, 75, 109, 109, 118, 140, 140, 143, 148, 148, 148, 210, 251, 251, 259, 362, 362, 378], "ζ = 1/2*": [27, 27, 46, 72, 72, 109, 109, 112, 140, 140, 143, 147, 147, 150, 207, 251, 251, 259, 362, 362, 378], "ζ = 3/4*": [37, 37, 67, 69, 69, 101, 109, 109, 139, 139, 143, 147, 147, 154, 204, 251, 251, 259, 363, 363, 378], "ζ = 1": [42, 42, 67, 67, 81, 91, 110, 110, 139, 139, 143, 147, 147, 156, 202, 251, 251, 259, 362, 362, 379]}}, "density_of_states": {"bin_width_cm-1": 25, "percent_of_modes": [0, 2, 10, 13, 14, 11, 11, 7, 7, 5, 2, 3, 4, 2, 3, 2, 4, 2]}, "mean_frequency_cm-1": 178, "mean_frequency_by_element_cm-1": {"Ca": 175, "Bi": 75, "As": 124, "O": 346}, "debye_temperature_of_the_mean_frequency_K": 342, "widest_gap_cm-1": 10, "branch_groups": [{"branches": 18, "range_cm-1": [0, 303], "kinetic_energy_percent": {"Ca": 63, "Bi": 17, "As": 17}}, {"branches": 3, "range_cm-1": [313, 437], "kinetic_energy_percent": {"O": 75, "Ca": 24}}], "zero_point_energy_meV_per_atom": 33.1, "vibrational_free_energy_meV_per_atom": {"50 K": 33, "100 K": 28, "200 K": 9, "298 K": -21, "600 K": -155, "1000 K": -392}, "vibrational_entropy_J_per_K_mol_atoms": {"50 K": 3.8, "100 K": 11.8, "200 K": 24.8, "298 K": 33.7, "600 K": 50.4, "1000 K": 63.0}, "isochoric_heat_capacity_J_per_K_mol_atoms": {"50 K": 7.7, "100 K": 15.4, "200 K": 21.3, "298 K": 23.1, "600 K": 24.5, "1000 K": 24.8}, "isochoric_specific_heat_at_298_K_J_per_g_K": 0.352, "mean_on_site_force_constant_N_per_m": {"Ca": 85, "Bi": 78, "As": 75, "O": 119}, "rms_displacement_along_one_axis_at_298_K_Å": {"Ca": 0.105, "Bi": 0.09, "As": 0.094, "O": 0.09}, "rms_displacement_along_one_axis_at_0_K_Å": {"Ca": 0.054, "Bi": 0.034, "As": 0.045, "O": 0.059}, "rms_displacement_by_axis_at_298_K_Å": {"Ca": {"c": 0.104, "perpendicular to c": 0.105}, "Bi": {"c": 0.083, "perpendicular to c": 0.094}, "As": {"c": 0.086, "perpendicular to c": 0.097}, "O": {"c": 0.108, "perpendicular to c": 0.08}}}, "structure": {"cell": {"a": 4.613, "c": 16.346}, "sites": [["Ca", "2a", 0, 0, 0], ["Ca", "2a", 0, 0, 0.348], ["Ca", "4b", 0, 0.5, 0.1556], ["Bi", "2a", 0, 0, 0.8023], ["As", "2a", 0, 0, 0.5283], ["O", "2a", 0, 0, 0.142]], "relaxed_in": "r²SCAN", "starting_structure": "a calculated one from the Open Quantum Materials Database"}, "ground_state": {"method": "r²SCAN", "program": "dft", "energy_above_hull_meV_per_atom": 2, "magnetic_order": "none"}, "notes_on_the_results": {"notes": ["The zone's boundary is listed only where a wave doubles the cell. The softest mode there has 67% of its kinetic energy on Bi and 21% on Ca, and moves the atoms mostly perpendicular to c. Bi moves furthest."]}, "run_times": {"this_property": ["r²SCAN single point, 13 runs (7 atoms, 200 k-points): 13 to 35 s each on 4 vCPUs (AMD EPYC), summing to 6.0 min.", "r²SCAN single point, 27 runs (14 atoms, 100 k-points): 11 to 23 s each on 16 vCPUs (AMD EPYC), summing to 7.9 min.", "r²SCAN DFPT permittivity and Born charges with their ground state (7 atoms, 100 k-points, 600-point k-mesh for the density and further k-points of its own for the field's response): 2.2 min on 4 vCPUs (AMD EPYC).", "phonopy, phonon spectrum and thermal properties from given force constants (7 atoms): 2 s on 4 vCPUs (AMD EPYC).", "phonopy, phonon density of states from given force constants (7 atoms): 2 s on 4 vCPUs (AMD EPYC).", "phonopy, phonon dispersion from given force constants (7 atoms): 1 s on 4 vCPUs (AMD EPYC).", "Together these used 2.7 vCPU-hours."]}}